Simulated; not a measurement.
{"material": "W(110) on TaB(111) (CrB structure)", "family": "metal films on borides", "design": {"metal": "W(110)", "substrate": "TaB(111)"}, "interface": "W(110) on TaB(111) (CrB structure)", "metal_structure": "bcc", "model": "A clean film on a clean face, at 0 K. It is strained to a common cell with at least six of its atoms to a layer, and never to a smaller one or a multiple of that, even where the two lattices match, so it usually meets the face at many different sites. The work of adhesion is the work to part them, or twice the metal's surface energy if that is less. The contact angle follows from it by the Young–Dupré equation.", "method": "r²SCAN+rVV10 with PAW at 450 eV, in the DFT code. The learned potential PET-MAD searched for the face's reconstruction and the film's placing, and DFT relaxed the lowest that it found, with the ceramic's lower half held and the film's outer layers rigid. There is no dipole correction. Each material's crystal and surface energy, and an insulator's band edges, were calculated once beforehand, and aren't among this design's timed runs.", "check_against_measurements": {"summary": "The work of adhesion was compared with published wetting, mostly read at second hand (Samsonov 1973, Passerone 2006 and 2007, and others). Nearly all is of liquid drops, whose works were divided by 0.78, the median ratio of the liquids' measured tensions to the calculated surface energies. On 18 pairs, changes were 1.21 J/m² off, against 1.36 for predicting none. All 18 were calculated to wet fully, though 13 were measured at over 90°, perhaps on oxidised faces. Each value is then twice the metal's surface energy, whatever the substrate. With one disputed pair, Cu on TiB₂, the method is no better than predicting no change. The height is unchecked. Those pairs are all on TiB₂, ZrB₂ and HfB₂, so the other borides are unchecked, as are films of Sb, Bi and compounds.", "properties": {"work of adhesion": {"bar": "missed, with an error in a change of 1.21 J/m² where at most 0.45 was allowed, and 55% of signs right where 80% were needed", "least_change_taken_as_resolved": "1.3 J/m²"}}}, "work_of_adhesion_J_per_m2": 5.49, "work_to_part_J_per_m2": 5.49, "work_to_part_before_sides_relax_J_per_m2": 6.14, "work_to_part_by_PET_MAD_J_per_m2": 4.93, "given_back_as_sides_relax_J_per_m2": {"film": 0.39, "ceramic": 0.27}, "contact_angle_degrees": 66, "metal_surface_energy_J_per_m2": 3.91, "ceramic_surface_energy_mean_of_both_faces_J_per_m2": 3.65, "first_layer_above_highest_ceramic_atom_angstrom": 1.88, "first_layer_to_nearest_ceramic_atom": {"W–B": {"least_angstrom": 2.26, "mean_angstrom": 2.52, "film_atoms": 14, "film_atoms_near_the_least": 10, "near_means_within_angstrom": 0.35}, "W–Ta": {"least_angstrom": 2.53, "mean_angstrom": 2.8, "film_atoms": 14, "film_atoms_near_the_least": 9, "near_means_within_angstrom": 0.35}}, "in_the_top_angstrom_of_a_cell_of_the_bare_face": "2 B and 2 Ta", "area_angstrom2": 101.7, "film_principal_strains": [0.0323, -0.0039], "angle_as_laid_between_film_shortest_in_plane_bond_and_face_shortest_repeat_degrees": 53.1, "k_mesh": [5, 2, 1], "crystals": ["TaB is indexed in Cmcm, with a = 3.272 Å, b = 8.666 Å, c = 3.150 Å, as DFT relaxed it. It started from the Crystallography Open Database's entry 2310099, which PET-MAD relaxed first."], "structure_relaxed_by_PET_MAD": {"cell_angstrom": [[-3.476, 4.393, 0.0], [-12.731, -13.178, 0.0], [0.0, 0.0, 26.993]], "elements": ["B", "B", "B", "B", "B", "Ta", "Ta", "Ta", "Ta", "Ta", "Ta", "Ta", "Ta", "Ta", "Ta", "B", "B", "B", "B", "B", "B", "B", "B", "B", "B", "Ta", "Ta", "Ta", "Ta", "Ta", "Ta", "Ta", "Ta", "Ta", "Ta", "B", "B", "B", "B", "B", "B", "B", "B", "B", "B", "Ta", "Ta", "Ta", "Ta", "Ta", "Ta", "Ta", "Ta", "Ta", "Ta", "B", "B", "B", "B", "B", "B", "B", "B", "B", "B", "Ta", "Ta", "Ta", "Ta", "Ta", "Ta", "Ta", "Ta", "Ta", "Ta", "B", "B", "B", "B", "B", "W", "W", "W", "W", "W", "W", "W", "W", "W", "W", "W", "W", "W", "W", "W", "W", "W", "W", "W", "W", "W", "W", "W", "W", "W", "W", "W", "W", "W", "W", "W", "W", "W", "W", "W", "W", "W", "W", "W", "W", "W", "W", "W", "W", "W", "W", "W", "W", "W", "W", "W", "W", "W", "W", "W", "W"], "positions_angstrom": [[-11.512, -9.247, 5.5], [-5.724, -4.854, 5.5], [-10.356, -4.854, 5.5], [-3.413, 3.931, 5.5], [-4.569, -0.462, 5.5], [-11.56, -6.908, 5.654], [-5.772, -2.515, 5.654], [-6.928, -6.908, 5.654], [-12.716, -11.3, 5.654], [-4.616, 1.878, 5.654], [-13.857, -8.632, 6.122], [-8.069, -4.24, 6.122], [-9.225, -8.632, 6.122], [-2.282, 0.153, 6.122], [-6.914, 0.153, 6.122], [-10.475, -10.647, 6.036], [-8.163, -1.862, 6.036], [-9.319, -6.254, 6.036], [-2.376, 2.531, 6.036], [-3.531, -1.862, 6.036], [-11.489, -11.541, 7.627], [-9.178, -2.756, 7.627], [-10.334, -7.149, 7.627], [-3.39, 1.636, 7.627], [-4.546, -2.756, 7.627], [-11.594, -9.162, 7.821], [-5.806, -4.769, 7.821], [-10.438, -4.769, 7.821], [-3.495, 4.016, 7.821], [-4.65, -0.377, 7.821], [-12.715, -6.524, 8.265], [-6.927, -2.131, 8.265], [-8.083, -6.524, 8.265], [-13.871, -10.916, 8.265], [-2.296, -2.131, 8.265], [-13.985, -8.538, 8.452], [-8.198, -4.145, 8.452], [-9.354, -8.538, 8.452], [-2.41, 0.248, 8.452], [-7.042, 0.248, 8.452], [-10.329, -9.413, 9.856], [-8.008, -0.641, 9.827], [-9.172, -5.02, 9.824], [-14.956, -9.421, 9.83], [-3.388, -0.63, 9.844], [-11.582, -11.442, 10.021], [-9.272, -2.653, 10.018], [-10.443, -7.034, 10.017], [-3.495, 1.746, 10.024], [-4.641, -2.659, 10.01], [-12.714, -8.788, 10.483], [-6.924, -4.409, 10.455], [-11.581, -4.372, 10.493], [-1.16, -0.001, 10.495], [-5.778, -0.001, 10.488], [-12.842, -6.399, 10.655], [-7.032, -2.032, 10.631], [-8.223, -6.397, 10.637], [-13.995, -10.808, 10.645], [-2.435, -2.007, 10.64], [-13.768, -7.32, 12.086], [-7.98, -2.918, 12.067], [-9.17, -7.226, 12.052], [-2.231, 1.52, 12.086], [-3.362, -2.902, 12.03], [-10.479, -9.299, 12.309], [-8.083, -0.577, 12.224], [-9.278, -4.879, 12.214], [-15.042, -9.322, 12.218], [-3.563, -0.519, 12.285], [-11.568, -6.545, 12.609], [-5.739, -2.385, 12.564], [-6.902, -6.667, 12.576], [-12.682, -11.139, 12.569], [-4.624, 2.182, 12.6], [-12.739, -8.708, 12.853], [-7.017, -4.308, 12.785], [-11.737, -4.152, 12.914], [-1.339, 0.158, 12.923], [-5.816, 0.142, 12.889], [-16.331, -8.925, 14.812], [-18.233, -6.81, 14.571], [-18.852, -9.837, 14.88], [-17.262, -12.167, 14.92], [-21.423, -10.612, 15.0], [-19.852, -12.898, 14.811], [-22.362, -13.827, 14.786], [-20.669, -16.093, 14.48], [-24.977, -14.98, 14.764], [-23.166, -17.175, 14.821], [-25.644, -18.089, 14.9], [-27.434, -15.998, 15.032], [-28.309, -18.817, 14.884], [-26.617, -21.008, 14.624], [-15.971, -7.343, 17.021], [-14.244, -9.553, 16.982], [-18.498, -8.28, 17.031], [-16.758, -10.5, 17.055], [-21.085, -9.217, 17.112], [-19.342, -11.432, 17.09], [-21.954, -12.349, 17.039], [-20.213, -14.56, 16.998], [-24.481, -13.324, 16.975], [-22.72, -15.513, 17.01], [-25.255, -16.464, 17.068], [-23.544, -18.668, 17.088], [-27.88, -17.43, 17.103], [-26.142, -19.616, 17.072], [-16.371, -8.924, 19.258], [-18.109, -6.728, 19.258], [-18.934, -9.866, 19.258], [-17.196, -12.062, 19.258], [-21.498, -10.807, 19.258], [-19.76, -13.003, 19.258], [-22.323, -13.944, 19.258], [-20.586, -16.141, 19.258], [-24.887, -14.886, 19.258], [-23.149, -17.082, 19.258], [-25.713, -18.023, 19.258], [-27.45, -15.827, 19.258], [-28.276, -18.964, 19.258], [-26.538, -21.161, 19.258], [-15.958, -7.355, 21.493], [-14.22, -9.552, 21.493], [-18.522, -8.297, 21.493], [-16.784, -10.493, 21.493], [-21.085, -9.238, 21.493], [-19.347, -11.434, 21.493], [-21.911, -12.376, 21.493], [-20.173, -14.572, 21.493], [-24.474, -13.317, 21.493], [-22.736, -15.513, 21.493], [-25.3, -16.454, 21.493], [-23.562, -18.651, 21.493], [-27.863, -17.396, 21.493], [-26.125, -19.592, 21.493]]}, "structure_relaxed_by_DFT": {"cell_angstrom": [[-3.476, 4.393, 0.0], [-12.731, -13.178, 0.0], [0.0, 0.0, 26.993]], "elements": ["B", "B", "B", "B", "B", "Ta", "Ta", "Ta", "Ta", "Ta", "Ta", "Ta", "Ta", "Ta", "Ta", "B", "B", "B", "B", "B", "B", "B", "B", "B", "B", "Ta", "Ta", "Ta", "Ta", "Ta", "Ta", "Ta", "Ta", "Ta", "Ta", "B", "B", "B", "B", "B", "B", "B", "B", "B", "B", "Ta", "Ta", "Ta", "Ta", "Ta", "Ta", "Ta", "Ta", "Ta", "Ta", "B", "B", "B", "B", "B", "B", "B", "B", "B", "B", "Ta", "Ta", "Ta", "Ta", "Ta", "Ta", "Ta", "Ta", "Ta", "Ta", "B", "B", "B", "B", "B", "W", "W", "W", "W", "W", "W", "W", "W", "W", "W", "W", "W", "W", "W", "W", "W", "W", "W", "W", "W", "W", "W", "W", "W", "W", "W", "W", "W", "W", "W", "W", "W", "W", "W", "W", "W", "W", "W", "W", "W", "W", "W", "W", "W", "W", "W", "W", "W", "W", "W", "W", "W", "W", "W", "W", "W"], "positions_angstrom": [[-11.512, -9.247, 5.5], [-5.724, -4.854, 5.5], [-10.356, -4.854, 5.5], [-3.413, 3.931, 5.5], [-4.569, -0.462, 5.5], [-11.56, -6.908, 5.654], [-5.772, -2.515, 5.654], [-6.928, -6.908, 5.654], [-12.716, -11.3, 5.654], [-4.616, 1.878, 5.654], [-13.857, -8.632, 6.122], [-8.069, -4.24, 6.122], [-9.225, -8.632, 6.122], [-2.282, 0.153, 6.122], [-6.914, 0.153, 6.122], [-10.475, -10.647, 6.036], [-8.163, -1.862, 6.036], [-9.319, -6.254, 6.036], [-2.376, 2.531, 6.036], [-3.531, -1.862, 6.036], [-11.489, -11.541, 7.627], [-9.178, -2.756, 7.627], [-10.334, -7.149, 7.627], [-3.39, 1.636, 7.627], [-4.546, -2.756, 7.627], [-11.594, -9.162, 7.821], [-5.806, -4.769, 7.821], [-10.438, -4.769, 7.821], [-3.495, 4.016, 7.821], [-4.65, -0.377, 7.821], [-12.715, -6.524, 8.265], [-6.927, -2.131, 8.265], [-8.083, -6.524, 8.265], [-13.871, -10.916, 8.265], [-2.296, -2.131, 8.265], [-13.985, -8.538, 8.452], [-8.198, -4.145, 8.452], [-9.354, -8.538, 8.452], [-2.41, 0.248, 8.452], [-7.042, 0.248, 8.452], [-10.342, -9.408, 9.859], [-8.017, -0.638, 9.826], [-9.179, -5.015, 9.826], [-14.966, -9.416, 9.833], [-3.395, -0.631, 9.851], [-11.606, -11.437, 10.018], [-9.29, -2.651, 10.009], [-10.458, -7.027, 10.016], [-3.512, 1.746, 10.023], [-4.659, -2.662, 10.004], [-12.728, -8.771, 10.476], [-6.931, -4.4, 10.449], [-11.582, -4.364, 10.486], [-1.165, 0.001, 10.491], [-5.782, 0.004, 10.477], [-12.864, -6.381, 10.648], [-7.043, -2.02, 10.621], [-8.229, -6.382, 10.635], [-14.006, -10.792, 10.642], [-2.443, -2.002, 10.646], [-13.784, -7.31, 12.091], [-7.995, -2.92, 12.07], [-9.168, -7.209, 12.066], [-2.242, 1.522, 12.092], [-3.372, -2.926, 12.041], [-10.484, -9.282, 12.31], [-8.096, -0.583, 12.223], [-9.286, -4.876, 12.22], [-15.062, -9.32, 12.232], [-3.568, -0.533, 12.286], [-11.584, -6.534, 12.585], [-5.75, -2.387, 12.542], [-6.895, -6.66, 12.556], [-12.689, -11.128, 12.56], [-4.63, 2.188, 12.598], [-12.729, -8.692, 12.848], [-7.01, -4.315, 12.779], [-11.716, -4.157, 12.9], [-1.343, 0.159, 12.915], [-5.796, 0.091, 12.892], [-16.335, -8.917, 14.802], [-18.231, -6.794, 14.622], [-18.856, -9.822, 14.851], [-17.25, -12.155, 14.922], [-21.454, -10.576, 14.963], [-19.872, -12.849, 14.761], [-22.377, -13.837, 14.77], [-20.665, -16.086, 14.505], [-24.986, -14.995, 14.759], [-23.153, -17.17, 14.814], [-25.64, -18.1, 14.872], [-27.43, -16.01, 14.992], [-28.32, -18.812, 14.874], [-26.631, -21.015, 14.626], [-15.978, -7.34, 16.99], [-14.248, -9.542, 16.954], [-18.506, -8.271, 17.014], [-16.776, -10.484, 17.029], [-21.095, -9.203, 17.085], [-19.358, -11.413, 17.04], [-21.965, -12.347, 16.993], [-20.213, -14.544, 16.963], [-24.486, -13.315, 16.964], [-22.734, -15.512, 16.974], [-25.27, -16.467, 17.045], [-23.55, -18.656, 17.05], [-27.879, -17.42, 17.069], [-26.139, -19.612, 17.029], [-16.379, -8.917, 19.229], [-18.116, -6.721, 19.229], [-18.942, -9.858, 19.229], [-17.204, -12.055, 19.229], [-21.506, -10.8, 19.229], [-19.768, -12.996, 19.229], [-22.331, -13.937, 19.229], [-20.593, -16.134, 19.229], [-24.895, -14.879, 19.229], [-23.157, -17.075, 19.229], [-25.72, -18.016, 19.229], [-27.458, -15.82, 19.229], [-28.284, -18.957, 19.229], [-26.546, -21.154, 19.229], [-15.966, -7.348, 21.464], [-14.228, -9.545, 21.464], [-18.529, -8.29, 21.464], [-16.791, -10.486, 21.464], [-21.093, -9.231, 21.464], [-19.355, -11.427, 21.464], [-21.918, -12.368, 21.464], [-20.18, -14.565, 21.464], [-24.482, -13.31, 21.464], [-22.744, -15.506, 21.464], [-25.308, -16.447, 21.464], [-23.57, -18.644, 21.464], [-27.871, -17.389, 21.464], [-26.133, -19.585, 21.464]]}, "run_times": ["search of a film's placings with PET-MAD (136 atoms): 99 s on 16 vCPUs (AMD EPYC).", "r²SCAN+rVV10 relaxation of a slab, 5 runs (56 to 136 atoms): 80 to 550 s each on 16 vCPUs (AMD EPYC, Intel Xeon)."]}